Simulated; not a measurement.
{"formula": "Hg4CdAs2I4", "space_group": "P2_1", "property": "refractive index and optical absorption", "method": {"name": "r²SCAN+rVV10 by independent particles, moved to HSE06's gap, without excitons, local fields, phonons or spin–orbit coupling", "program": "dft", "known_error": "In our tests on 54 crystals with direct gaps over 1.2 eV, it missed the refractive index measured below the gap by 3% on average, while Abbe numbers were about a quarter too high, and absorption near the edge was often only half the measured."}, "notes": ["If p, d or f levels of Hg and I form a band edge, spin–orbit coupling mixes them, which can brighten a weak or forbidden transition, though not one that parity forbids, and can shrink the spread between polarisations.", "The onsets share the error of HSE06's gap. In our tests on 150 semiconductors to which it gave 1 to 4 eV, HSE06 missed the measured gap by 0.3 eV on average, and was up to about 1 eV too narrow in ionic ones.", "The remaining notes are on the crystal's structure and ground state.", "With spin–orbit coupling a gap in r²SCAN+rVV10 is usually too narrow, so it needn't be nearer the real one than the gap without."], "caution": "Some of these results are doubtful; see the notes after them.", "values": {"refractive_index_at_long_wavelengths": 2.61, "electronic_permittivity": 6.79, "refractive_index_at_589_nm": 2.96, "refractive_index_at_589_nm_by_polarisation": {"at 17° from a": 2.91, "along b": 2.95, "at 42° from c": 3.02}, "birefringence_at_long_wavelengths": 0.071, "birefringence_at_589_nm": 0.112, "abbe_number": null, "onset_of_direct_absorption_at_1_per_μm_eV": 1.87, "onset_above_band_gap_eV": 0.24, "onset_of_direct_absorption_at_10_per_μm_eV": 2.91, "direct_absorption_at_589_nm_per_μm": 3.1, "efficiency_of_an_ideal_solar_cell_0.5_μm_thick_by_direct_absorption_percent": 22.2}, "structure": {"cell": {"a": 7.933, "b": 12.98, "c": 8.115, "beta": 115.77}, "sites": [["Hg", "2a", 0.016, 0, 0.4411], ["Hg", "2a", 0.0357, 0.9616, 0.947], ["Hg", "2a", 0.1764, 0.2341, 0.8294], ["Hg", "2a", 0.4667, 0.4938, 0.0744], ["Cd", "2a", 0.4942, 0.7773, 0.4995], ["As", "2a", 0.1479, 0.4234, 0.8739], ["As", "2a", 0.1953, 0.0452, 0.7739], ["I", "2a", 0.1857, 0.1808, 0.2413], ["I", "2a", 0.1994, 0.7552, 0.5947], ["I", "2a", 0.3651, 0.752, 0.1238], ["I", "2a", 0.3795, 0.4846, 0.4457]], "relaxed_in": "r²SCAN+rVV10", "starting_structure": "a calculated one from the Materials Project"}, "ground_state": {"method": "r²SCAN+rVV10", "program": "dft", "energy_above_hull_meV_per_atom": 0, "magnetic_order": "none"}, "notes_on_the_results": {"notes": ["Every transition is moved up by 0.54 eV, which makes the least direct gap 1.63 eV, as in HSE06. That is also its band gap.", "The transition across r²SCAN+rVV10's least direct gap, at Γ, is weak: its Kane energy 2|p|²/m is 0.04 eV, as a mean over polarisations. The first transition at that point whose mean Kane energy is 1 eV or more lies 0.14 eV higher.", "Some polarisation reaches 1 per μm at 1.79 eV, and at 1.89 eV all of them do, a spread of 0.10 eV. The first polarisation lies at 26° from c and the last at 39° from a, 77° apart.", "Up to 9 eV, the mean ε₂, smoothed by 0.1 eV, has a peak of 10 at 4.1 eV.", "Light of 589 nm lies above the direct gap, so the index there is the real part of a complex one, which we haven't tested and which can change fast with the wavelength. The mean index rises by 0.1130 from 656 to 486 nm, for an Abbe number of 17.3, which doesn't count, since the crystal absorbs at or near those wavelengths.", "Sunlight (AM1.5G) offers 24.7 mA/cm² above the band gap of 1.63 eV, of which a film 500 nm thick on a mirror, with no reflection at its front, absorbs 18.3. With only the radiative loss of a perfect absorber with that gap, a film's efficiency would be 22.2%.", "Spin–orbit coupling, which is left out, narrows the least direct gap by 0.15 eV, and may move the onsets by as much.", "The remaining notes are on the crystal's structure and ground state.", "The ground state's band edges weren't searched for again with spin–orbit coupling, so its gap with that may be too wide.", "At its size, the gap in r²SCAN+rVV10 is typically 20 to 40% too narrow, by our tests, and can be under half the real one."]}, "run_times": {"this_property": ["HSE06 single point with band energies (22 atoms, 12 k-points, bands at 6 k-points): 35 s on 32 vCPUs (AMD EPYC).", "r²SCAN+rVV10 single point with independent-particle optics (22 atoms, 24 k-points, 327 bands, k·p interpolation between the k-points): 97 s on 16 vCPUs (AMD EPYC).", "r²SCAN+rVV10 single point with independent-particle optics (22 atoms, 24 k-points, 1 k-point for the optics, 37 empty bands): 75 s on 16 vCPUs (Intel Xeon).", "Together these used 65 vCPU-minutes."]}}